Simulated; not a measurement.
{"formula": "Ca2LaCu2GaO7", "space_group": "P1", "property": "magnetic ground state among collinear orders", "method": {"name": "r²SCAN", "program": "dft", "known_error": "On insulators without a U in our tests, it told rightly whether a magnet has a net moment or is an antiferromagnet in 124 of 135, missed measured ordered moments by 0.4 μB on average, and gave an order to 9 of 22 that really have none. Its competing phases and elements may have used any of our builds. Put on one zero, their energies agreed within 0.13 meV per atom in nine of ten, but about one magnetic run in fifty ended in another state."}, "notes": ["The moments are spins alone, and a site's is that within a sphere whose radius is about 0.4 of its atom's shortest bond.", "A label such as Cu1 counts that element's sites, in the structure's order."], "caution": "Some of these results are doubtful; see the notes after them.", "structure": {"cell": {"a": 5.371, "b": 5.513, "c": 11.736, "alpha": 77.29, "beta": 77.12, "gamma": 89.91}, "sites": [["Ca", "1a", 0, 0, 0], ["Ca", "1a", 0.154, 0.1003, 0.7133], ["Ca", "1a", 0.4985, 0.4307, 0.0025], ["Ca", "1a", 0.8073, 0.809, 0.3926], ["La", "1a", 0.3151, 0.2525, 0.4012], ["La", "1a", 0.6662, 0.6147, 0.7042], ["Cu", "1a", 0.0884, 0.5373, 0.8578], ["Cu", "1a", 0.2481, 0.6929, 0.5488], ["Cu", "1a", 0.5872, 0.0343, 0.8571], ["Cu", "1a", 0.7468, 0.1981, 0.5506], ["Ga", "1a", 0.3807, 0.8074, 0.1943], ["Ga", "1a", 0.8852, 0.443, 0.195], ["O", "1a", 0.0287, 0.7534, 0.1994], ["O", "1a", 0.0471, 0.3671, 0.0571], ["O", "1a", 0.3462, 0.7815, 0.854], ["O", "1a", 0.3437, 0.2894, 0.8347], ["O", "1a", 0.3898, 0.8619, 0.3416], ["O", "1a", 0.4703, 0.962, 0.563], ["O", "1a", 0.5274, 0.474, 0.5346], ["O", "1a", 0.5315, 0.4925, 0.1954], ["O", "1a", 0.5433, 0.0115, 0.0569], ["O", "1a", 0.8484, 0.7953, 0.8506], ["O", "1a", 0.841, 0.3002, 0.8411], ["O", "1a", 0.8806, 0.2387, 0.3416], ["O", "1a", 0.9772, 0.9243, 0.5566], ["O", "1a", 1.0184, 0.4171, 0.5588]], "relaxed_in": "r²SCAN", "starting_structure": "a calculated one from the Materials Project"}, "values": {"magnetic_order": "ferrimagnetic", "kind_of_order_is_decided_in_this_method": true, "net_moment_μB_per_formula_unit": 0.0, "site_moments_μB": {"Cu1": 0.5, "Cu2": -0.5, "Cu3": -0.5, "Cu4": 0.5}, "list_of_orders": [{"order": "parallel spins (0.2 μB on only half of the Cu)", "energy_meV_per_magnetic_atom": 0}, {"order": "spins opposed in all of the Cu3–Cu4 pairs at 3.40 Å, all of the Cu1–Cu2 pairs at 3.43 Å, all of the Cu2–Cu4 pairs at 3.82 Å, all of the Cu1–Cu3 pairs at 3.83 Å, all at 3.86 Å and all of the Cu2–Cu3 pairs at 7.73 Å", "energy_meV_per_magnetic_atom": 0.0}, {"order": "spins opposed in none of the Cu3–Cu4 pairs at 3.40 Å, none of the Cu1–Cu2 pairs at 3.43 Å, all of the Cu2–Cu4 pairs at 3.82 Å, all of the Cu1–Cu3 pairs at 3.83 Å, all at 3.86 Å and all of the Cu2–Cu3 pairs at 7.73 Å", "energy_meV_per_magnetic_atom": 5.4}]}, "ground_state": {"method": "r²SCAN", "program": "dft", "energy_above_hull_meV_per_atom": 39}, "notes_on_the_results": {"notes": ["By their coarse meshes of k-points, the list's energies can be several meV off.", "Learned potentials relaxed some other structures of this formula and put them higher, and DFT didn't calculate them, so one may still be lower.", "Its opposed Cu moments are equal, as in an antiferromagnet, and it counts as ferrimagnetic only because no symmetry relates their sites. Spins are opposed in all of the Cu3–Cu4 pairs at 3.42 Å and in all of the Cu1–Cu2 pairs at 3.45 Å. The pairs that O bridges at over 140° are Cu–O–Cu at 3.83 Å (165 to 176°) and 3.87 Å (167 to 171°), all opposed.", "No state is clearly lower than this one, of those found from 37 collinear starts. The list's distances and energies, per Cu, are from rougher runs with fewer k-points, on the structure to which parallel spins first relaxed. The order that ends lowest has all of Cu3–Cu4 at 3.40 Å, all of Cu1–Cu2 at 3.43 Å, all of Cu2–Cu4 at 3.82 Å, all of Cu1–Cu3 at 3.83 Å, all at 3.86 Å and none of Cu2–Cu3 at 7.73 Å opposed. The list leaves out further states, from +5.6 up.", "Without a U, the gap in r²SCAN of a compound with moments on an open d shell can be several times too narrow."]}}